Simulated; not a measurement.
{"formula": "RbBe2AsH2", "space_group": "Cmcm", "property": "band gap", "method": {"name": "HSE06, without phonons or spin–orbit coupling, but for the values that name the coupling", "program": "dft", "known_error": "In our tests on 150 semiconductors to which it gave 1 to 4 eV, HSE06 missed the measured gap by 0.3 eV on average, and was up to about 1 eV too narrow in ionic ones."}, "notes": ["Coordinates of k are in the reciprocal axes of the conventional cell."], "values": {"band_gap_eV": 3.09, "gap_type": "indirect", "valence_top_at": "Γ", "conduction_bottom_at": "zone-boundary point k = (0, 1, 0)", "least_direct_gap_eV": 3.23, "least_direct_gap_at": "zone-boundary point k = (0, 1, 0)", "band_gap_with_spin_orbit_eV": 3.07}, "structure": {"cell": {"a": 7.211, "b": 12.897, "c": 4.403}, "sites": [["Rb", "4c", 0, 0.1717, 0.25], ["Be", "8e", 0.3371, 0, 0], ["As", "4c", 0, 0.6233, 0.25], ["H", "8g", 0.2136, 0.9581, 0.25]], "relaxed_in": "r²SCAN", "starting_structure": "a calculated one from the Alexandria database"}, "ground_state": {"method": "r²SCAN", "program": "dft", "energy_above_hull_meV_per_atom": 0, "band_gap_eV": 2.72, "magnetic_order": "none"}, "notes_on_the_results": {"notes": ["The gap with spin–orbit coupling is HSE06's, less the 0.02 eV that the coupling takes from the gap in r²SCAN on this structure."]}, "run_times": {"this_property": ["HSE06 single point with band energies (12 atoms, 48 k-points, bands at 1 k-point): 6 s on 16 vCPUs (AMD EPYC).", "r²SCAN+SOC single point with band energies (12 atoms, 48 k-points, with a search for the band edges over many further k-points): 5 s on 16 vCPUs (AMD EPYC).", "Together these used 2.9 vCPU-minutes.", "Of these, the runs added for a study of the band edges with spin–orbit coupling (methods run: r²SCAN+SOC) used 80 vCPU-seconds.", "A calculation may also rest on runs that weren't added for it."]}}